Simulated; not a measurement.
{"formula": "CuGaOS", "space_group": "P2_1/c", "property": "point defect", "of": {"defect": "Cu on Ga's site"}, "method": {"name": "HSE06 supercell at one k-point, with the atoms held where r²SCAN left them after a search in PBEsol, and corrected for its size", "program": "VASP 6.6.1, with our DFT code for the band gap and the permittivities, and pydefect 0.10.1 for the correction", "known_error": "This sort of defect wasn't checked systematically, but donors' levels deeper than 0.1 eV were 0.3 eV from measured ones on average, and anion vacancies' 0.5 eV; it binds localised holes less deeply than our study in r²SCAN, by up to 2 eV in the widest gaps."}, "notes": ["Charges from 0 to −4 were calculated, in a supercell of 64 atoms whose images lie 10.5 Å apart. There, at one mean-value k-point, away from Γ, VASP relaxed 17 defect structures with PBEsol, and then, with r²SCAN, the best at each charge that the defect held. A relaxation stops, often at its first step in the second functional, once it is predicted to gain under 4 meV more in the first or 8 meV in the second, and that gain is counted. One that runs out of steps may have up to 50 meV left. The size correction (after Kumagai and Oba) uses a static permittivity of 8.4 to 11.0 by axis, from our DFT code's perturbation theory with r²SCAN. That functional gives this crystal a direct gap of only 0.44 eV, so the permittivity is a rough one, from a coarse k-mesh that avoids the points of high symmetry.", "VASP then ran HSE06 on four of the defect's structures and on the perfect cell, with the atoms held. Those are the states that were stable in r²SCAN or might become so, with any other spin that lay lowest in PBEsol but that neither of the two could hold, and the hybrid hasn't tested any other charge. The valence-band top is the perfect cell's highest level, moved by r²SCAN's step from its k-point to the true top, and the gap of 1.3 eV is HSE06's by our DFT code.", "Each charge's spin was chosen at a k-point that splits degenerate levels, and in PBEsol unless another came close there, so a higher one may be the true one. Only the nearest neighbours are listed, so longer bonds may be left out.", "The remaining notes are on the crystal's structure and ground state.", "r²SCAN puts Cu's and Ag's filled d levels too high, so such a compound's gap is typically 0.6 to 1.1 eV too narrow, and can close."], "caution": "Some of these results are doubtful; see the notes after them.", "values": {"host_band_gap_eV": 1.34, "stable_charges": null, "transition_levels": [{"charges": "0/-1", "above_valence_band_eV": null, "below_conduction_band_eV": null}, {"charges": "-1/-2", "above_valence_band_eV": 1.24, "below_conduction_band_eV": 0.09}]}, "structure": {"cell": {"a": 8.685, "b": 5.255, "c": 5.884, "beta": 86.36}, "sites": [["Cu", "4e", 0.0231, 0.2452, 0.4938], ["Ga", "4e", 0.3911, 0.0846, 0.6725], ["O", "4e", 0.468, 0.1907, 0.3785], ["S", "4e", 0.1461, 0.5139, 0.2384]], "relaxed_in": "r²SCAN", "starting_structure": "a calculated one from the Open Quantum Materials Database"}, "ground_state": {"method": "r²SCAN", "program": "our DFT code", "energy_above_hull_meV_per_atom": 90, "magnetic_order": "none"}, "notes_on_the_results": {"notes": ["The study in r²SCAN has these doubts. At a charge of 0 the second hole comes out 1.19 eV less deep than the first, but from plain r²SCAN, which tends to spread such carriers. So that charge may well lie lower, and its energy and levels aren't settled. That charge may be the lowest in mid-gap, so the energy there isn't settled. The hybrid ran only on its structures, so a level beside a charge of 0 isn't settled here either.", "A carrier is widely spread in the hybrid. In so small a cell its exchange with itself and the size correction then make its level too deep, so that isn't settled. In our tests such acceptors came out 0.15 to 0.35 eV deeper than measured.", "As the Fermi level rises through the gap, the defect's charge seems to go from 0 to −1, then −2. (0/−1) isn't settled, and came out 0.28 eV above the valence-band top and 1.05 eV below the conduction-band bottom. (−1/−2) lies 1.24 eV above the valence-band top and 0.09 eV below the conduction-band bottom. No positive state was found to be stable in the gap.", "Counting from the valence-band top, the study from r²SCAN's energies, in the same gap, has (0/−1) unsettled at 0.19 eV. That study's energy at a charge of −1 isn't plain r²SCAN's, whose self-interaction tends to spread a carrier. The trapped hole's energy is taken from its orbital, as calculated in the same structure without that carrier. Not all of that study's levels are settled.", "At a charge of −2, it has 3 O at 1.98 to 2.19 Å and 1 S at 2.10 Å, where Ga had 3 O at 1.85 to 1.91 Å and 1 S at 2.20 Å. At a charge of −1, with one unpaired electron and 61% of the atoms' spin on one Cu, it has 3 O at 1.93 to 2.18 Å and 1 S at 2.18 Å, where Ga had 3 O at 1.85 to 1.91 Å and 1 S at 2.20 Å. At a charge of 0, with two unpaired electrons, it has 3 O at 1.94 to 2.11 Å and 1 S at 2.12 Å, where Ga had 3 O at 1.85 to 1.91 Å and 1 S at 2.20 Å.", "At a charge of 0 a carrier has a wide orbital, which in so small a cell gains up to 0.12 eV too much by exchange with itself, so it may be bound that much less. With self-interaction taken out, the study in r²SCAN traps a hole 1.37 eV from the valence-band top, at a charge of −1. Methods can differ by half an eV or more on such a carrier, even on one structure.", "Where Cu has a partly filled d or f shell, its levels are less sure, since its structures and spins come from semilocal functionals, and a hybrid too can misplace such a shell. No run was made at a positive charge, since the search stops where PBEsol shows no level of the defect's own for more holes, so such a state isn't ruled out. That near the conduction-band bottom, and at so high a charge, (−1/−2) may not lie in the gap at all, given the error of the correction for the cell's size."]}, "run_times": {"this_property": ["Our DFT code, r²SCAN single point (16 atoms, 36 k-points): 6 s on 4 vCPUs (AMD EPYC 9R45).", "Our DFT code, HSE06 single point (16 atoms, 75 k-points): 1.7 min on 16 vCPUs (Intel Xeon).", "Our DFT code, r²SCAN single point with band energies (16 atoms, 80 k-points, bands at 4 k-points): 20 s on 4 vCPUs (Intel Xeon).", "Our DFT code, r²SCAN DFPT permittivity and Born charges with their ground state (16 atoms, 32 k-points): 90 s on 16 vCPUs (AMD EPYC).", "Our DFT code, r²SCAN DFPT Γ-point phonons with their ground state (16 atoms, 32 k-points): 19 min on 16 vCPUs (Intel Xeon).", "pydefect, finite-size charge corrections, 25 runs: 2 to 6 s each on 4 vCPUs, summing to 79 s.", "Its runs, timed or not, include those on the perfect crystal, and the semilocal search for the defect's structures."]}}